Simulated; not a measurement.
{"material": "amorphous SiO₂/largely crystalline HfO₂ with an oxide layer of 50% Dy and 50% Lu", "family": "dipole layers between amorphous silica and largely crystalline hafnia", "design": {"dopant": "Lu", "codopant": "Dy", "share": 50}, "added_cations_1e14_per_cm2": {"Dy": 3.63, "Lu": 3.63}, "method": "Learned potentials made this structure. NEP89 quenched the two films, and PET-MAD relaxed them, and then, with every mass set to 25 u, melted the middle of the stack at 5000 K, held it at 3200 K for 4.5 ps, cooled it to 1400 K in 9 ps and then to 100 K, and relaxed it. r²SCAN in our DFT code at 500 eV (PAW, Γ point, dipole correction) then relaxed it for up to 12 steps, towards 0.12 eV/Å. Atoms tagged 0 stayed where the potentials put them, and those tagged 2 moved as one body. The undoped stacks' and crystalline oxides' values were calculated beforehand in our DFT code, with the same PAW files. A threshold shift is the vacuum step of a blank, which is the same stack with a layer of HfO₂, less this stack's. The learned potential is poor for open 4f shells, so it melted Y in place of Dy, and only the DFT relaxation tells the two apart. There Dy is trivalent, with its 4f electrons held in the core, so their levels are left out of the gap.", "check_against_measurements": "This method missed its check: for six elements, differences between mean shifts were 0.32 V off, where 0.25 was allowed and predicting no change gives 0.44. That supports a large change's direction, and not its size. The other quantities are unchecked. Measured with Dy alone, in other stacks: about −0.25 V from a 1 nm cap, of which an unknown share reached the interface (Van Elshocht et al., Journal of Vacuum Science and Technology B 27, 209, 2009). No measured shift was compared for Lu.", "limits": "There is no silicon channel, gate metal or fixed charge, and the layer was put at the interface by hand. The potentials have no explicit long-range electrostatics. PET-MAD's energies favour large dipoles more than r²SCAN's do, so it probably exaggerates differences between layers. The slab's free faces can set its gap. The melt's height is fixed by an assumed volume for each oxide, which the added thickness mostly repeats.", "note": "This is one small glass. Its step scatters from glass to glass by 0.6 to 1.2 V, depending on the layer, so only the mean of many is a prediction. A state's shares are as our DFT code divides it among the atoms, and another division would give other shares.", "caution": "Some of these results are doubtful; see the notes after them.", "zero_of_the_shifts": "The blank only adds HfO₂ to HfO₂, which should shift nothing, yet its vacuum step lies 0.26 ± 0.05 V from that of the stack with no layer, for an unknown cause. So the zero of these shifts is unsure by about that much, and those from the blank were mostly more negative than the measured ones.", "threshold_shift_of_all_cells_V": {"mean": -0.386, "standard_error": 0.072, "cells": 128, "mean_from_the_stack_with_no_layer": -0.121}, "r2SCAN": {"vacuum_step_hafnia_less_silica_eV": -1.478, "slab_gap_eV": 4.265, "highest_filled_state_shares": {"O": 0.93, "Si": 0.0, "Hf": 0.05, "Lu": 0.01, "Dy": 0.01}, "lowest_empty_state_shares": {"O": 0.41, "Si": 0.0, "Hf": 0.57, "Lu": 0.0, "Dy": 0.01}, "threshold_shift_V": -0.521, "largest_force_left_eV_per_angstrom": 0.317, "dopants": {"Dy": {"effective_coordination_number": 6.03, "oxygen_bond_angstrom": 2.294, "share_of_its_oxygens_on_Si": 0.05, "share_of_its_oxygens_on_Hf": 0.95}, "Lu": {"effective_coordination_number": 5.56, "oxygen_bond_angstrom": 2.246, "share_of_its_oxygens_on_Si": 0.32, "share_of_its_oxygens_on_Hf": 0.74}}, "Si_O_Si_bridges": 43, "oxygens_on_one_Si": 10, "O_O_bonds": 0}, "HSE06_on_that_structure": {"vacuum_step_hafnia_less_silica_eV": -1.6, "slab_gap_eV": 5.305}, "structure_from_the_learned_potentials": {"cell_angstrom": [10.5, 10.5, 29.0], "elements": "O O O O Si O O Si O O O Si O O Si O O Si O O O O O O O O O O Si O Si O Si O O Si O Si O O O O Si O Si O O Si O O Si Si Si O O Si O O O O O Si Si O Si Si O Si Si Si O O O O O O O O O O O Hf Hf O Hf Hf O O O O O O O O O O O O O Hf O Hf O Hf O O O Hf O O O O Hf O O O O O Hf O Hf O Hf Hf Hf Hf Hf Hf Hf Hf O O O Hf Hf O O Hf O O O Hf O Hf Lu O O Dy O O O Dy O Lu O O O Dy O O O Dy Lu Lu", "tags": "10111101010011110011001101001001100010001001010101010111000000010100100111211111222121211122212122222212121112221111221211211111212212222222111211111111111111111111", "positions_angstrom": [[1.304, 1.7, 10.149], [8.316, 8.392, 5.426], [4.731, 4.895, 12.379], [3.116, 5.829, 14.258], [2.292, 1.944, 11.492], [8.117, 8.453, 11.914], [6.318, 6.711, 5.247], [4.504, 4.972, 14.015], [1.421, 1.264, 5.501], [5.465, 1.765, 13.137], [6.534, 1.057, 5.926], [5.37, 5.598, 5.939], [4.15, 9.349, 10.024], [4.282, 5.199, 9.675], [7.96, 9.865, 10.996], [3.361, 3.065, 11.058], [9.181, 1.003, 5.567], [1.27, 0.757, 8.798], [9.512, 2.595, 12.313], [7.154, 2.734, 11.209], [0.269, 9.429, 5.702], [5.67, 9.144, 5.734], [7.003, 0.185, 12.155], [3.0, 7.417, 8.91], [2.613, 5.385, 7.542], [8.986, 8.87, 9.877], [7.86, 4.992, 8.103], [8.038, 2.604, 7.284], [3.68, 4.683, 11.125], [3.978, 0.631, 5.702], [2.709, 4.539, 6.158], [9.052, 6.235, 10.019], [2.694, 8.719, 9.783], [3.137, 3.019, 6.455], [5.168, 0.045, 7.999], [8.206, 8.943, 8.326], [1.501, 9.695, 9.29], [0.126, 0.5, 6.084], [1.202, 4.577, 5.565], [2.591, 0.856, 7.871], [2.886, 0.441, 11.823], [9.595, 8.329, 7.747], [6.825, 8.054, 6.008], [2.186, 8.442, 11.336], [2.78, 1.459, 6.37], [5.276, 1.163, 10.403], [8.992, 4.563, 5.764], [9.202, 7.53, 11.026], [10.44, 6.802, 5.773], [5.787, 5.459, 14.917], [10.389, 5.257, 6.246], [1.978, 9.724, 12.396], [3.793, 6.082, 8.382], [8.798, 0.798, 10.558], [9.297, 3.546, 9.828], [6.139, 1.574, 11.703], [3.939, 5.173, 5.27], [8.042, 10.459, 7.76], [7.034, 8.044, 7.637], [0.086, 0.824, 7.697], [4.993, 6.322, 7.339], [9.786, 8.22, 6.132], [7.77, 4.099, 6.754], [6.778, 9.592, 9.814], [9.235, 4.966, 8.973], [5.324, 10.3, 9.548], [6.305, 4.276, 6.095], [5.329, 0.082, 6.376], [8.738, 2.436, 10.902], [7.97, 1.132, 6.649], [10.423, 5.112, 7.881], [0.483, 10.277, 12.656], [4.294, 2.184, 17.858], [4.842, 5.622, 17.614], [5.69, 7.117, 23.699], [10.242, 4.958, 17.914], [4.506, 3.644, 20.164], [6.906, 3.98, 18.837], [2.018, 3.73, 19.781], [6.924, 6.712, 19.659], [8.452, 1.865, 21.936], [1.732, 8.862, 23.325], [4.319, 0.114, 22.226], [4.149, 3.516, 14.68], [9.566, 3.615, 22.226], [8.372, 5.426, 18.928], [5.731, 5.36, 21.743], [10.37, 7.203, 12.036], [4.092, 7.708, 15.943], [9.726, 6.754, 19.86], [8.132, 7.111, 23.751], [2.88, 0.113, 23.75], [3.203, 5.364, 21.938], [8.168, 8.508, 17.944], [0.439, 7.115, 23.697], [1.707, 2.304, 13.018], [5.69, 3.613, 23.701], [0.482, 8.861, 21.74], [2.88, 3.613, 23.753], [1.732, 5.363, 23.325], [8.131, 0.112, 23.749], [6.984, 8.862, 23.326], [4.168, 7.052, 20.14], [1.732, 1.861, 23.325], [7.662, 5.858, 17.088], [0.48, 5.364, 21.739], [5.389, 8.669, 18.442], [5.271, 5.387, 19.543], [1.902, 6.5, 18.609], [3.203, 1.864, 21.937], [8.454, 8.862, 21.936], [8.452, 5.364, 21.935], [0.83, 5.175, 19.692], [0.558, 1.76, 15.345], [9.388, 3.823, 20.086], [8.782, 3.526, 15.903], [8.131, 3.615, 23.753], [5.73, 1.855, 21.743], [7.039, 8.834, 19.499], [0.48, 1.854, 21.741], [2.603, 2.347, 15.005], [6.483, 1.681, 15.992], [6.983, 1.861, 23.327], [6.554, 0.547, 14.389], [10.184, 1.314, 13.618], [3.304, 8.802, 19.418], [0.298, 0.304, 18.87], [2.727, 9.028, 15.748], [4.317, 3.614, 22.229], [10.386, 3.141, 16.866], [2.88, 7.113, 23.751], [5.731, 8.861, 21.743], [1.311, 9.107, 19.314], [9.569, 0.114, 22.224], [6.983, 5.363, 23.327], [3.203, 8.863, 21.936], [0.44, 3.615, 23.695], [4.318, 7.115, 22.226], [5.69, 0.114, 23.699], [0.439, 0.113, 23.697], [9.211, 0.159, 20.124], [3.219, 2.155, 19.447], [6.864, 0.318, 18.675], [9.569, 7.114, 22.224], [1.756, 6.781, 12.826], [3.448, 0.574, 15.4], [6.358, 9.542, 15.723], [7.866, 2.058, 19.696], [2.424, 8.884, 13.697], [8.547, 0.518, 14.522], [10.356, 9.846, 17.204], [0.105, 7.761, 17.928], [1.377, 7.58, 16.109], [6.063, 7.321, 16.634], [3.175, 9.654, 17.603], [1.813, 3.809, 16.223], [9.317, 1.729, 17.964], [8.307, 0.017, 16.847], [3.878, 0.143, 20.055], [2.333, 5.482, 11.403], [1.545, 1.689, 18.372], [2.811, 5.837, 16.59], [6.746, 4.016, 16.345], [5.032, 0.343, 17.306]]}, "structure_after_r2SCAN": {"cell_angstrom": [10.5, 10.5, 29.0], "elements": "O O O O Si O O Si O O O Si O O Si O O Si O O O O O O O O O O Si O Si O Si O O Si O Si O O O O Si O Si O O Si O O Si Si Si O O Si O O O O O Si Si O Si Si O Si Si Si O O O O O O O O O O O Hf Hf O Hf Hf O O O O O O O O O O O O O Hf O Hf O Hf O O O Hf O O O O Hf O O O O O Hf O Hf O Hf Hf Hf Hf Hf Hf Hf Hf O O O Hf Hf O O Hf O O O Hf O Hf Lu O O Dy O O O Dy O Lu O O O Dy O O O Dy Lu Lu", "tags": "10111101010011110011001101001001100010001001010101010111000000010100100111211111222121211122212122222212121112221111221211211111212212222222111211111111111111111111", "positions_angstrom": [[1.233, 1.718, 10.11], [8.316, 8.392, 5.426], [4.715, 4.857, 12.272], [3.124, 5.877, 14.097], [2.22, 1.98, 11.451], [8.04, 8.489, 11.905], [6.318, 6.711, 5.247], [4.509, 5.023, 13.884], [1.421, 1.264, 5.501], [5.447, 1.972, 13.008], [6.534, 1.057, 5.926], [5.37, 5.598, 5.939], [4.111, 9.337, 10.025], [4.292, 5.201, 9.647], [7.908, 9.904, 10.989], [3.304, 3.071, 10.964], [9.181, 1.003, 5.567], [1.27, 0.757, 8.798], [9.436, 2.687, 12.286], [7.131, 2.771, 11.035], [0.269, 9.429, 5.702], [5.67, 9.144, 5.734], [6.894, 0.252, 12.082], [3.001, 7.426, 8.856], [2.613, 5.385, 7.542], [8.941, 8.876, 9.877], [7.86, 4.992, 8.103], [8.038, 2.604, 7.284], [3.629, 4.675, 11.054], [3.978, 0.631, 5.702], [2.709, 4.539, 6.158], [9.008, 6.246, 10.007], [2.659, 8.717, 9.718], [3.137, 3.019, 6.455], [5.168, 0.045, 7.999], [8.206, 8.943, 8.326], [1.476, 9.687, 9.21], [0.126, 0.5, 6.084], [1.202, 4.577, 5.565], [2.591, 0.856, 7.871], [2.799, 0.454, 11.717], [9.595, 8.329, 7.747], [6.825, 8.054, 6.008], [2.029, 8.447, 11.211], [2.78, 1.459, 6.37], [5.193, 1.2, 10.331], [8.992, 4.563, 5.764], [9.113, 7.541, 11.02], [10.44, 6.802, 5.773], [5.828, 5.589, 14.672], [10.389, 5.257, 6.246], [1.838, 9.765, 12.24], [3.793, 6.082, 8.382], [8.783, 0.804, 10.566], [9.33, 3.544, 9.79], [6.085, 1.672, 11.58], [3.939, 5.173, 5.27], [8.042, 10.459, 7.76], [7.034, 8.044, 7.637], [0.086, 0.824, 7.697], [4.993, 6.322, 7.339], [9.786, 8.22, 6.132], [7.77, 4.099, 6.754], [6.737, 9.614, 9.813], [9.235, 4.966, 8.973], [5.279, 10.3, 9.546], [6.305, 4.276, 6.095], [5.329, 0.082, 6.376], [8.728, 2.456, 10.86], [7.97, 1.132, 6.649], [10.423, 5.112, 7.881], [0.378, 10.36, 12.586], [3.775, 2.17, 17.247], [4.772, 5.783, 17.316], [5.516, 7.174, 23.328], [10.232, 5.091, 17.69], [4.398, 3.649, 19.735], [6.796, 4.065, 18.431], [1.906, 3.86, 19.48], [6.839, 6.772, 19.341], [8.279, 1.923, 21.566], [1.559, 8.92, 22.955], [4.145, 0.171, 21.855], [4.189, 3.628, 14.701], [9.392, 3.673, 21.855], [8.316, 5.484, 18.658], [5.557, 5.418, 21.372], [10.26, 7.204, 12.047], [4.088, 7.822, 15.67], [9.64, 6.856, 19.558], [7.958, 7.169, 23.381], [2.706, 0.17, 23.379], [3.03, 5.421, 21.567], [8.024, 8.579, 17.637], [0.265, 7.173, 23.327], [1.612, 2.35, 12.92], [5.516, 3.67, 23.33], [0.308, 8.919, 21.37], [2.706, 3.67, 23.383], [1.558, 5.42, 22.955], [7.957, 0.17, 23.379], [6.811, 8.92, 22.956], [4.062, 7.079, 19.806], [1.559, 1.918, 22.955], [7.712, 5.939, 16.79], [0.307, 5.421, 21.368], [5.265, 8.745, 18.179], [5.207, 5.451, 19.199], [1.9, 6.781, 18.369], [3.029, 1.922, 21.566], [8.281, 8.92, 21.566], [8.278, 5.422, 21.565], [0.847, 5.414, 19.384], [0.728, 1.802, 15.329], [9.16, 3.845, 19.753], [8.905, 3.564, 15.589], [7.957, 3.672, 23.382], [5.557, 1.912, 21.373], [6.943, 8.926, 19.225], [0.306, 1.912, 21.371], [2.817, 2.378, 15.36], [6.442, 1.804, 15.868], [6.809, 1.919, 22.957], [6.458, 0.686, 14.233], [10.247, 1.471, 13.586], [3.114, 8.801, 19.095], [0.112, 0.373, 18.619], [2.708, 9.084, 15.469], [4.144, 3.672, 21.859], [10.414, 3.199, 16.729], [2.706, 7.17, 23.38], [5.557, 8.918, 21.372], [1.137, 9.204, 19.019], [9.395, 0.172, 21.854], [6.809, 5.42, 22.957], [3.029, 8.921, 21.565], [0.266, 3.672, 23.324], [4.144, 7.172, 21.856], [5.516, 0.172, 23.328], [0.265, 0.171, 23.327], [8.98, 0.147, 19.775], [3.028, 2.244, 19.094], [6.697, 0.384, 18.417], [9.395, 7.171, 21.853], [1.681, 6.808, 12.734], [3.64, 0.493, 15.117], [6.293, 9.646, 15.548], [7.658, 2.155, 19.364], [2.329, 8.895, 13.495], [8.48, 0.676, 14.378], [10.236, 9.945, 16.926], [-0.036, 7.872, 17.554], [1.325, 7.628, 15.828], [6.075, 7.411, 16.365], [3.002, 9.716, 17.336], [1.794, 3.968, 16.204], [9.159, 1.813, 17.721], [8.197, 0.127, 16.591], [3.709, 0.257, 19.671], [2.293, 5.495, 11.319], [1.278, 1.847, 18.146], [2.78, 5.959, 16.343], [6.871, 4.091, 15.987], [4.928, 0.28, 17.072]]}, "notes_on_the_results": {"known_limit": "Where our DFT code holds a lanthanide's 4f shell in the core, it uses pslibrary's PAW files with an added f projector. That projector was set by agreement with VASP, so a repeat in VASP isn't wholly independent. "}, "run_times": ["melt and quench of 2 cells with the learned potential PET-MAD, 64 runs (164 atoms): 3,044 to 5,144 s each on 4 vCPUs (AMD EPYC).", "r²SCAN relaxation in our DFT code, 128 runs (164 atoms): 127 to 1,263 s each on 16 vCPUs (AMD EPYC, Intel Xeon).", "HSE06 single point in our DFT code, 4 runs (164 atoms): 567 to 900 s each on 16 vCPUs (AMD EPYC)."]}